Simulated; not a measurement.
{"formula": "WMoSe3S", "space_group": "P3m1", "property": "effective masses", "method": {"name": "r²SCAN+rVV10 without spin–orbit coupling or phonons, as the bare bands' conductivity masses, averaged over each edge's carriers at 300 K", "program": "The DFT code and BoltzTraP2 26.3.1", "known_error": "In our tests against HSE06 with spin–orbit coupling, r²SCAN's mean masses were 8% off for the electrons of 12 semiconductors and 13% off for the holes of nine, which were mostly too light."}, "notes": ["A carrier's mass is the harmonic mean over directions.", "The distance to the next band is the least at one k-point, among the states within 0.1 eV of the edge.", "A density-of-states mass gives the effective density of states at 300 K, and can lie under the conductivity mass where a band isn't parabolic.", "Spin–orbit coupling on its heavy atoms can change the masses markedly.", "Values are capped at 50 mₑ. A heavier mass is only rough, and the interpolation's noise can make it far too light."], "caution": "Some of these results are doubtful; see the notes after them.", "values": {"electron_mass_mₑ": 0.62, "electron_masses_by_direction_mₑ": {"in the ab plane": 0.41, "along c": "over 50"}, "electron_density_of_states_mass_mₑ": 1.2, "effective_density_of_conduction_states_at_300_K_per_cm3": 3.3e+19, "conduction_bottom_at": "K", "distance_to_the_next_conduction_band_eV": 0.91, "hole_mass_mₑ": 1.2, "hole_masses_by_direction_mₑ": {"in the ab plane": 0.87, "along c": 7.2}, "hole_density_of_states_mass_mₑ": 1.0, "effective_density_of_valence_states_at_300_K_per_cm3": 2.6e+19, "valence_top_at": "Γ", "distance_to_the_next_valence_band_eV": 0.11}, "structure": {"cell": {"a": 3.269, "c": 25.915}, "sites": [["W", "1a", 0, 0, 0], ["W", "1b", "1/3", "2/3", 0.2548], ["Mo", "1a", 0, 0, 0.5003], ["Mo", "1b", "1/3", "2/3", 0.7456], ["Se", "1a", 0, 0, 0.1901], ["Se", "1a", 0, 0, 0.3195], ["Se", "1a", 0, 0, 0.6812], ["Se", "1a", 0, 0, 0.8101], ["Se", "1b", "1/3", "2/3", 0.0647], ["Se", "1b", "1/3", "2/3", 0.9353], ["S", "1b", "1/3", "2/3", 0.4414], ["S", "1b", "1/3", "2/3", 0.5593]], "relaxed_in": "r²SCAN+rVV10", "starting_structure": "a calculated one from the Alexandria database"}, "ground_state": {"method": "r²SCAN+rVV10", "program": "dft", "energy_above_hull_meV_per_atom": 26, "magnetic_order": "none"}, "notes_on_the_results": {"notes": ["Electrons, whose edge lies at K: 0.41 mₑ in the ab plane and over 100000 along c, with a harmonic mean of 0.62. Their density-of-states mass, with all bands and valleys, is 1.20 mₑ. At the edge's own wavevector, the next band lies 0.96 eV higher. Among the states within 0.1 eV of the edge, that vertical distance falls to about 0.91 eV.", "With spin–orbit coupling the valence top is at K, so the holes' masses may differ from these.", "The remaining notes are on the crystal's structure and ground state.", "The crystal's relaxation moved far from the starting structure.", "In r²SCAN+rVV10, a gap as narrow as this crystal's is often half the real one, or less."]}, "run_times": {"this_property": ["r²SCAN+rVV10 single point with band energies, 5 runs (12 atoms, 144 k-points): from 9 s (bands at 42 k-points) to 42 s (bands at 320 k-points) on 16 vCPUs (AMD EPYC), summing to 1.7 min.", "r²SCAN+rVV10 single point with band energies, 2 runs (12 atoms, 144 k-points): 18 s (bands at 1 k-point) and 19 s (bands at 6 k-points) on 4 vCPUs (AMD EPYC).", "BoltzTraP2, band interpolation and Boltzmann transport (12 atoms, 4 bands, 196 irreducible k-points): 31 s on 4 vCPUs (Intel Xeon).", "Together these used 32 vCPU-minutes."]}}